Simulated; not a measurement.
{"formula": "Ag6Br5Cl", "space_group": "P3m1", "property": "orbital make-up of the electronic states", "method": {"name": "r²SCAN+rVV10, with Löwdin's projections of the states", "program": "our DFT code", "known_error": "In our tests on 61 crystals, our DFT code and VASP agreed within 0.05 eV on a centre and 1 point on a share nine times in ten, but another choice of orbitals often changes a share by 10 to 60% of itself, and typically moves a centre by 0.1 eV, or by 0.3 for an early metal's d and 0.7 for a metal's p."}, "notes": ["Our DFT code projects the states on free atoms' orbitals, made orthogonal by Löwdin's method, and our own script averages over energy, so counts and shares are approximate.", "A shell's centre is the mean energy of the middle 80% of its filled states, over all its element's atoms, and its marks are the means around their 10% and 90% points. Its count includes its share of the bonds, so a formally empty shell has one too.", "Energies are from the valence-band top, and states are counted down to −12 eV, or −17 for Br 4p and Cl 3p. A shell may have gaps between its marks, so its centre is a mean and needn't be a level. Weight in a distant band can pull a mark far out, and the centre too.", "The shares of the highest filled and the lowest empty state are means over any states that are degenerate with them. Those within 0.3 eV can differ, since a flatter band nearby can outweigh that state.", "These states are calculated without spin–orbit coupling, which would split Br 4p.", "The remaining notes are on the crystal's structure and ground state.", "r²SCAN+rVV10 puts Cu's and Ag's filled d levels too high, so such a compound's gap is typically 1 to 2 eV too narrow, and can close."], "caution": "Some of these results are doubtful; see the notes after them.", "structure": {"cell": {"a": 4.306, "c": 19.856}, "sites": [["Ag", "1a", 0, 0, 0], ["Ag", "1a", 0, 0, 0.3166], ["Ag", "1a", 0, 0, 0.6553], ["Ag", "1b", "1/3", "2/3", 0.5716], ["Ag", "1b", "1/3", "2/3", 0.9082], ["Ag", "1c", "2/3", "1/3", 0.2327], ["Br", "1a", 0, 0, 0.1768], ["Br", "1a", 0, 0, 0.5155], ["Br", "1a", 0, 0, 0.8567], ["Br", "1b", "1/3", "2/3", 0.7112], ["Br", "1c", "2/3", "1/3", 0.3723], ["Cl", "1b", "1/3", "2/3", 0.0417]], "relaxed_in": "r²SCAN+rVV10", "starting_structure": "a calculated one, made by putting other elements into a structure from the Materials Project or the Crystallography Open Database and relaxing it with the learned potential PET-OMat"}, "values": {"filled_shells": {"Ag 4d": {"electrons_per_atom": 9.9, "centre_eV": -2.5, "lower_mark_eV": -3.9, "upper_mark_eV": -0.9}, "Br 4p": {"electrons_per_atom": 5.5, "centre_eV": -2.49, "lower_mark_eV": -4.2, "upper_mark_eV": -0.4}, "Cl 3p": {"electrons_per_atom": 5.6, "centre_eV": -2.97, "lower_mark_eV": -4.4, "upper_mark_eV": -0.5}}, "shares_within_0.3_eV_of_the_valence_band_top_percent": {"Br 4p": 56, "Ag 4d": 38, "Cl 3p": 5, "the rest": 1}, "shares_within_0.3_eV_of_the_conduction_band_bottom_percent": {"Br 4p": 20, "Cl 3p": 2, "Ag 4d": 1, "the rest": 77}, "shares_of_the_highest_filled_state_percent": {"Br 4p": 61, "Ag 4d": 36, "Cl 3p": 2, "the rest": 1}, "shares_of_the_lowest_empty_state_percent": {"Br 4p": 16, "Cl 3p": 2, "the rest": 81}}, "ground_state": {"method": "r²SCAN+rVV10", "program": "our DFT code", "energy_above_hull_meV_per_atom": 77, "magnetic_order": "none"}, "notes_on_the_results": {"notes": ["The rest of the states lies in shells that aren't named, such as most elements' outer s, or in no orbital, as between the atoms. At the conduction-band bottom it is so large that the named shells are a poor description. Most metals' empty p shells aren't projected on, so their neighbours' counts and shares take in part of that weight.", "The remaining notes are on the crystal's structure and ground state.", "The crystal's relaxation moved far from the starting structure.", "Another structure of this formula, one from Alexandria in space group C2/m, lies 76 meV per atom below the crystal."]}, "run_times": {"this_property": ["Our DFT code, r²SCAN+rVV10 single point with density of states (12 atoms, 147 k-points, 675-point k-mesh for the density of states): 55 s on 16 vCPUs (Intel Xeon)."]}}